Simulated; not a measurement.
{"formula": "Fe3Co2Ir", "space_group": "Cmmm", "property": "relaxed structure and formation energy", "method": {"name": "r²SCAN", "program": "dft", "known_error": "On magnetic metals in our tests, it missed measured formation enthalpies by 0.08 eV per atom and volumes by 2% on average. Its competing phases and elements may have used any of our builds. Put on one zero, their energies agreed within 0.13 meV per atom in nine of ten, but about one magnetic run in fifty ended in another state."}, "notes": ["A learned potential took the relaxation's first steps, and DFT finished it. No distortion of lower symmetry was looked for, except any that an order of spins or orbitals brings, so the crystal may be unstable against one.", "The values with spin–orbit coupling rest on a further run, with no atom moved and the spins started along c. All the others leave it out.", "The hull is built from a list of measured and predicted phases of these elements, in the same method. Most of those were relaxed by a learned potential and then loosely by DFT, which in a few left the potential's cell as it was.", "In our tests the cohesive energies of 22 transition metals missed by 0.4 eV per atom on average, and a compound carries its elements' errors in proportion.", "The states at the Fermi level are averaged over about 0.1 eV.", "A label such as Fe1 counts that element's sites, in the structure's order.", "The formation energy is relative to ferromagnetic bcc Fe, ferromagnetic fcc Co (lower in r²SCAN than its usual form) and fcc Ir.", "Our list of phases has no other structure of this formula, so none was compared.", "r²SCAN puts the magnetic metals Cr, Fe and Co too low in energy beside many of their compounds, so one that has been made can seem unstable, most of all where that element is among its competing phases. In our tests, the formation energies of CoSb, Co₂P, Zr₂Co, HfCo₂, FeGe, FeSi and Cr₃Si lay about 0.1 to 0.2 eV per atom above measured ones, but those of Pt's alloys with Cr or Fe (CrPt₃, FePt, FePt₃ and Fe₃Pt) lay about as far below.", "The magnetic orders were compared without spin–orbit coupling, which is strong on Ir, and can change which is lowest.", "r²SCAN can give a metal moments that are too large, or that the real one lacks, and can choose the wrong order."], "structure": {"cell": {"a": 4.103, "b": 12.302, "c": 5.819}, "sites": [["Fe", "4k", 0, 0, 0.2421], ["Fe", "8n", 0, 0.3367, 0.2369], ["Co", "2b", 0.5, 0, 0], ["Co", "2c", 0.5, 0, 0.5], ["Co", "4i", 0, 0.1665, 0], ["Ir", "4j", 0, 0.1667, 0.5]], "relaxed_in": "r²SCAN", "before_relaxation": {"source": "a calculated one from the Alexandria database", "space_group": "Cmmm", "cell": {"a": 4.106, "b": 12.299, "c": 5.851}, "sites": [["Fe", "4k", 0, 0, 0.2402], ["Fe", "8n", 0, 0.337, 0.2351], ["Co", "2b", 0.5, 0, 0], ["Co", "2c", 0.5, 0, 0.5], ["Co", "4i", 0, 0.1669, 0], ["Ir", "4j", 0, 0.1669, 0.5]]}}, "values": {"formation_energy_eV_per_atom": -0.197, "energy_above_hull_meV_per_atom": 16, "cohesive_energy_eV_per_atom": 5.29, "band_gap_eV": 0.0, "states_at_fermi_level_per_eV_per_atom": 0.56, "unenhanced_sommerfeld_coefficient_mJ_per_K2_per_mol_of_atoms": 1.31, "density_g_per_cm3": 10.8, "volume_Å3_per_atom": 12.24, "magnetic_order": "ferromagnetic", "kind_of_order_is_decided_in_this_method": true, "net_moment_μB_per_formula_unit": 13.98, "formation_energy_with_spin_orbit_eV_per_atom": -0.195, "band_gap_with_spin_orbit_eV": 0.0, "states_at_fermi_level_with_spin_orbit_per_eV_per_atom": 0.54, "dimensions_of_bonding": 3, "is_polar": false, "nearest_neighbours_Å": {"Fe–Co": 2.44, "Fe–Ir": 2.54}, "neighbours": {"Fe1": "6 Co (4 at 2.49 and 2 at 2.54 Å), 2 Ir at 2.54 Å and 5 Fe (1 at 2.82 and 4 at 2.87 Å)", "Fe2": "5 Co at 2.44 to 2.53 Å, 3 Ir (2 at 2.56 and 1 at 2.59 Å) and 5 Fe (1 at 2.76, 2 at 2.87 and 2 at 2.96 Å)", "Co1": "8 Fe (4 at 2.44 and 4 at 2.49 Å) and 6 Co (4 at 2.90 and 2 at 2.91 Å)", "Co2": "8 Fe (4 at 2.53 and 4 at 2.54 Å), 4 Ir at 2.90 Å and 2 Co at 2.91 Å", "Co3": "8 Fe (4 at 2.47, 2 at 2.49 and 2 at 2.51 Å), 4 Co at 2.90 Å and 2 Ir at 2.91 Å", "Ir": "8 Fe (2 at 2.54, 4 at 2.56 and 2 at 2.59 Å), 2 Ir at 2.90 Å and 4 Co (2 at 2.90 and 2 at 2.91 Å)"}, "lowest_mixture_of_other_formulas": [{"formula": "FeCo", "space_group": "Pm-3m", "share_of_atoms": 0.667, "formation_energy_eV_per_atom": -0.219, "structure_is_from": "the Materials Project"}, {"formula": "FeIr", "space_group": "Pm-3m", "share_of_atoms": 0.333, "formation_energy_eV_per_atom": -0.2, "structure_is_by_analogy": true}], "energy_above_that_mixture_meV_per_atom": 16}, "run_times": {"relaxation_and_ground_state": ["The learned potential PET-OMat, first guess at the structure, which DFT may not use (12 atoms): 11 s on 4 vCPUs (Intel Xeon).", "r²SCAN single point, 2 runs (12 atoms): 15 s (72 k-points, spin-polarised) and 19 s (320 k-points, light settings) on 4 vCPUs (Intel Xeon).", "r²SCAN single point, 41 runs (spin-polarised): from 10 s to 2.2 min (both of those: 12 atoms, 320 k-points, light settings) on 16 vCPUs, summing to 23 min.", "r²SCAN relaxation, 5 runs (spin-polarised): from 28 s (12 atoms, 270 k-points, 5 steps) to 4.5 min (48 atoms, 105 k-points, 7 steps) on 16 vCPUs (Intel Xeon), summing to 7.5 min.", "r²SCAN single point with band energies (12 atoms, 576 k-points, bands at 256 k-points, spin-polarised): 62 s on 16 vCPUs (Intel Xeon).", "r²SCAN single point with density of states (12 atoms, 144 k-points, 1,152-point k-mesh for the density of states, spin-polarised): 32 s on 16 vCPUs (Intel Xeon).", "r²SCAN+SOC single point with density of states (12 atoms, 144 k-points, 1,152-point k-mesh for the density of states): 70 s on 16 vCPUs (Intel Xeon).", "Together these used 8.9 vCPU-hours."]}}